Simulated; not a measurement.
{"formula": "Nb2Co2AlSb", "space_group": "I-42d", "property": "Pockels effect", "method": {"name": "r²SCAN perturbation theory for χ⁽²⁾, the Raman tensors, the Born charges and the vibrations at Γ, in a clamped cell at 0 K and at low optical frequency", "program": "The DFT code, with our own scripts for combining those by Veithen, Gonze and Ghosez's formula", "known_error": "In our tests on three crystals whose gaps in r²SCAN are under 1.5 eV, CdSe's r was 0.9 times the measured one, GaAs's 1.4 times, and CuCl's had the wrong sign."}, "notes": ["r is in Voigt's notation, with x, y and z along a, b and c. Symmetry gives the entries that aren't listed, and all change sign in the inverted crystal.", "Each largest value is over all polarisations of the light and directions of the field. The field's sense, which isn't given, is the one that makes r positive, and its parts' signs follow that.", "A field E changes the refractive index n by −n³rE/2.", "The values leave out spin–orbit coupling.", "The remaining notes are on the crystal's structure and ground state.", "r²SCAN puts the magnetic metals Cr, Fe and Co too low in energy beside many of their compounds, so one that has been made can seem unstable, most of all where that element is among its competing phases.", "In an intermetallic compound, boride, carbide or silicide of a transition metal, the gap in r²SCAN can be too wide as well as too narrow."], "values": {"largest_r_pm_per_V": 2.08, "largest_n3r_pm_per_V": 217, "largest_n3r_over_the_permittivity_along_the_field_pm_per_V": 6.31, "of_the_largest_r": {"light_polarised": "at θ = 56° from z and φ = 45° from x", "field": "at θ = 53° from z and φ = 45° from x", "electrons_part_pm_per_V": 1.2, "ions_part_pm_per_V": 0.87, "clamped_permittivity_along_the_field": 34.4, "vibrations_that_give_most": [{"frequency_cm-1": 248, "part_pm_per_V": 0.31, "kinetic_energy": "62% on Nb and 23% on Sb"}, {"frequency_cm-1": 259, "part_pm_per_V": 0.3, "kinetic_energy": "53% on Co, 27% on Nb and 21% on Sb"}, {"frequency_cm-1": 249, "part_pm_per_V": 0.29, "kinetic_energy": "70% on Co and 29% on Nb"}]}, "r_pm_per_V": {"r63": 1.83, "r41": 1.78}, "electrons_parts_pm_per_V": {"r63": 1.05, "r41": 1.04}, "ions_parts_pm_per_V": {"r63": 0.79, "r41": 0.74}, "refractive_indices_for_light_polarised": {"across c": 4.708, "along c": 4.715}}, "structure": {"cell": {"a": 5.827, "c": 11.654}, "sites": [["Nb", "8c", 0, 0, 0.2434], ["Co", "8d", 0.2448, 0.25, 0.125], ["Al", "4a", 0, 0, 0], ["Sb", "4b", 0, 0, 0.5]], "relaxed_in": "r²SCAN", "starting_structure": "a calculated one from the Open Quantum Materials Database"}, "ground_state": {"method": "r²SCAN", "program": "dft", "energy_above_hull_meV_per_atom": 40, "magnetic_order": "none"}, "notes_on_the_results": {"notes": ["The electrons' response keeps r²SCAN's own gap, which is about 0.8 eV on its k-mesh, though a mesh can miss the band edges. The cell is clamped, as above its acoustic resonances, so the part that a piezoelectric strain adds is left out.", "The product n³r is largest for about the same light and field as r.", "The ratio of n³r to the clamped permittivity along the field is largest for about the same light and field as r."]}, "run_times": {"this_property": ["r²SCAN DFPT Raman tensors and χ⁽²⁾ with their ground state (12 atoms, 4×4×4 k-mesh, 9×9×9 k-mesh for the density and further k-points of its own for the field's response): 5.4 min on 16 vCPUs (Intel Xeon).", "r²SCAN DFPT Γ-point phonons, permittivity and Born charges with their ground state (12 atoms, 147 k-points, further k-points of its own for the field's response): 51 s on 16 vCPUs (AMD EPYC).", "Together these used 99 vCPU-minutes."]}}